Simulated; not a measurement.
{"material": "amorphous Ga₉₅In₅ oxide", "family": "amorphous oxide semiconductors", "design": {"base": "Ga", "second": "In", "second_percent": 5, "third": null, "third_percent": 0, "fourth": null, "fourth_percent": 0}, "nominal_atomic_percent": {"Ga": 38.0, "In": 2.0, "O": 60.0}, "method": "One cell of this glass, which learned potentials quenched from the melt and DFT then relaxed. One cell's values scatter about the glass's. Springs kept the hot anions from pairing. So fast a quench leaves more disorder than a real glass has, and the composition may really crystallise or unmix. VASP then calculated the cells in r²SCAN+rVV10 at one k-point, without spin. A cell counts as relaxed if no force is over 0.15 eV/Å. A learned potential proposes how the ions follow a strain or a field, and directions in which it slides are pinned. That can leave one cell's modulus a fifth too high. The moduli are Voigt's averages, an upper bound. Neighbours are counted within 1.32 times the cation's usual distance to its three nearest anions, and their means are over the cations. The mean bond length averages each kind of bond's median. The formation energy is from the elements' crystals and molecules, whose runs had their own cutoff and k-meshes, with no correction. The electrons' responses are plain r²SCAN's. The spectrum is of independent electrons on a finer mesh, with the empty bands raised by HSE06's shift. Tauc's line is fitted where α is 30,000 to 200,000 per cm, and no gap is given where it ends well below the cells' lowest transitions. The index is at 633 nm, from ε∞ in a finite field, with that spectrum's dispersion.", "check_against_measurements": {"summary": "Against measurements on dense films and bulk glasses of oxides and oxynitrides, this method's mean error, and its root-mean-square error in a change, were: density 1% low and 5% (45 cases); Young's modulus 18% low and 21% (29 cases); index 1% high and 3% (34 cases); dielectric constant κ 3% low and 37% (76 cases); Tauc gap 13% low and 23% (31 cases, and 1 with no value). Over amorphous materials of all sorts, they were 1% high and 2% for 50 bond lengths, and 1% high and 13% for 53 coordination numbers. No formation energy or thermal conductivity was compared.", "properties": {"density": {"bar": "met", "least_change_taken_as_resolved": "12%"}, "Young's modulus": {"bar": "missed, with an error in a change of 21% (23% among films), against a bar of 11% and 64% for predicting no change", "least_change_taken_as_resolved": "26%"}, "refractive index": {"bar": "missed, with an error in a change of 4.1% among films, against a bar of 3.5% and 19% for predicting no change", "least_change_taken_as_resolved": "7%"}, "dielectric constant κ": {"bar": "missed, with an error in a change of 37% (45% among films), against a bar of 15% and 90% for predicting no change", "least_change_taken_as_resolved": "57%"}, "mean bond length": {"bar": "missed, with an error in a change of 2.7% among films, against a bar of 2% and 22% for predicting no change", "least_change_taken_as_resolved": "4%"}, "mean coordination number": {"bar": "missed, with an error in a change of 13% (15% among films), against a bar of 10% and 69% for predicting no change", "least_change_taken_as_resolved": "17%"}}}, "atoms_in_the_cell": {"Ga": 38, "In": 2, "O": 60}, "density_g_per_cm3": 5.16, "youngs_modulus_gpa": 101.662, "mean_coordination": 4.55, "mean_bond_length_angstrom": 1.897, "formation_energy_ev_per_atom": -1.987, "bulk_modulus_gpa": 96.295, "shear_modulus_gpa": 38.391, "failures": [], "structure_from_the_learned_potential": {"cubic_cell_side_angstrom": 10.739, "positions_angstrom": {"Ga": [[3.421, 2.455, 2.613], [6.96, 6.297, 0.848], [4.831, 7.687, 2.221], [10.074, 3.671, 9.608], [0.212, 10.123, 8.491], [0.65, 6.231, 9.241], [7.984, 10.623, 4.774], [2.737, 0.301, 0.261], [8.893, 4.84, 4.306], [9.414, 1.739, 2.987], [0.528, 0.641, 5.507], [0.03, 6.303, 6.48], [5.136, 9.18, 5.043], [3.374, 9.731, 7.878], [8.088, 0.642, 8.14], [3.333, 5.523, 7.588], [1.898, 8.526, 5.884], [2.642, 3.171, 5.288], [5.614, 9.469, 10.331], [4.189, 4.442, 10.508], [8.534, 9.935, 1.943], [3.353, 7.576, 10.489], [10.086, 4.56, 1.523], [5.179, 1.585, 9.312], [5.42, 1.713, 4.532], [7.391, 3.674, 0.159], [7.054, 3.09, 6.939], [6.258, 6.263, 6.282], [7.706, 7.375, 3.928], [8.417, 8.657, 9.867], [8.646, 8.437, 6.952], [10.354, 3.088, 6.605], [6.307, 1.0, 1.539], [10.614, 1.088, 0.079], [0.565, 8.678, 0.67], [2.513, 5.15, 2.276], [8.015, 5.785, 8.538], [0.295, 7.052, 3.495]], "In": [[2.274, 2.286, 8.372], [2.393, 9.8, 2.945]], "O": [[9.593, 3.542, 3.159], [8.76, 2.312, 7.023], [8.346, 9.161, 3.628], [9.365, 8.752, 0.717], [3.717, 0.748, 8.183], [3.575, 1.71, 4.646], [6.775, 9.981, 1.184], [10.048, 0.447, 1.777], [1.45, 9.985, 4.794], [4.139, 3.076, 9.322], [10.088, 4.724, 5.728], [1.426, 7.467, 10.323], [6.765, 4.809, 7.469], [6.436, 7.951, 5.203], [4.245, 8.918, 3.426], [0.734, 5.516, 2.431], [2.972, 3.76, 6.963], [2.827, 9.259, 0.905], [0.815, 10.153, 10.306], [0.754, 8.512, 2.494], [7.111, 9.813, 9.238], [0.457, 3.409, 8.218], [3.485, 5.837, 9.503], [6.54, 7.023, 2.482], [5.248, 7.806, 0.409], [9.677, 8.752, 8.52], [4.666, 0.4, 10.719], [8.309, 4.054, 9.344], [1.67, 1.694, 10.299], [7.73, 0.966, 2.873], [8.282, 10.229, 6.617], [7.367, 5.665, 4.828], [8.236, 4.89, 1.302], [3.707, 9.109, 6.161], [9.637, 0.836, 4.619], [5.21, 1.948, 2.648], [3.201, 3.795, 1.198], [6.665, 2.037, 0.058], [5.916, 4.865, 0.236], [4.147, 8.798, 9.213], [2.485, 0.952, 2.058], [6.51, 2.916, 5.234], [1.566, 6.189, 7.605], [1.62, 9.059, 7.654], [6.509, 1.632, 8.042], [0.165, 5.027, 10.555], [7.391, 7.242, 7.495], [4.451, 6.279, 6.436], [3.408, 6.622, 1.695], [0.692, 0.767, 7.332], [9.871, 7.774, 5.807], [2.923, 3.996, 3.673], [9.883, 2.796, 0.522], [9.856, 6.025, 8.181], [0.902, 2.471, 5.361], [9.534, 0.654, 9.3], [6.094, 0.025, 4.924], [1.409, 6.977, 4.997], [9.302, 6.461, 3.382], [7.807, 6.913, 10.09]]}}, "structure_relaxed_by_dft": {"cubic_cell_side_angstrom": 10.73, "positions_angstrom": {"Ga": [[3.421, 2.462, 2.605], [6.932, 6.301, 0.858], [4.833, 7.71, 2.217], [10.054, 3.684, 9.592], [0.209, 10.115, 8.49], [0.621, 6.25, 9.229], [7.997, 10.616, 4.773], [2.738, 0.303, 0.262], [8.848, 4.806, 4.3], [9.419, 1.736, 2.964], [0.535, 0.637, 5.5], [0.012, 6.278, 6.465], [5.144, 9.196, 5.047], [3.364, 9.721, 7.881], [8.082, 0.645, 8.13], [3.319, 5.534, 7.585], [1.91, 8.497, 5.886], [2.653, 3.175, 5.285], [5.617, 9.444, 10.31], [4.179, 4.441, 10.501], [8.536, 9.927, 1.942], [3.347, 7.562, 10.495], [10.069, 4.576, 1.528], [5.183, 1.584, 9.307], [5.453, 1.737, 4.5], [7.385, 3.664, 0.176], [7.051, 3.091, 6.93], [6.235, 6.272, 6.282], [7.709, 7.37, 3.94], [8.412, 8.645, 9.857], [8.628, 8.42, 6.95], [10.353, 3.07, 6.599], [6.288, 0.975, 1.507], [10.619, 1.098, 0.077], [0.566, 8.675, 0.677], [2.514, 5.159, 2.281], [7.978, 5.773, 8.543], [0.277, 7.047, 3.501]], "In": [[2.276, 2.291, 8.368], [2.389, 9.802, 2.951]], "O": [[9.584, 3.537, 3.147], [8.757, 2.299, 7.042], [8.36, 9.151, 3.631], [9.367, 8.743, 0.715], [3.706, 0.746, 8.204], [3.602, 1.715, 4.647], [6.77, 9.936, 1.174], [10.073, 0.438, 1.773], [1.449, 9.962, 4.797], [4.132, 3.073, 9.315], [10.061, 4.698, 5.717], [1.421, 7.463, 10.321], [6.708, 4.801, 7.472], [6.449, 7.971, 5.226], [4.251, 8.944, 3.426], [0.734, 5.519, 2.428], [2.972, 3.768, 6.965], [2.85, 9.249, 0.919], [0.843, 10.151, 10.3], [0.753, 8.509, 2.505], [7.112, 9.813, 9.213], [0.464, 3.412, 8.215], [3.478, 5.84, 9.494], [6.53, 7.026, 2.504], [5.271, 7.77, 0.399], [9.687, 8.713, 8.514], [4.675, 0.394, 10.727], [8.278, 4.039, 9.33], [1.673, 1.713, 10.294], [7.733, 0.952, 2.83], [8.298, 10.219, 6.614], [7.345, 5.664, 4.841], [8.217, 4.895, 1.316], [3.71, 9.112, 6.16], [9.634, 0.853, 4.615], [5.217, 1.961, 2.62], [3.175, 3.794, 1.191], [6.667, 2.019, 0.03], [5.903, 4.852, 0.248], [4.144, 8.782, 9.213], [2.468, 0.961, 2.062], [6.599, 2.913, 5.186], [1.552, 6.197, 7.597], [1.612, 9.042, 7.654], [6.488, 1.621, 8.006], [0.14, 5.045, 10.553], [7.357, 7.244, 7.516], [4.423, 6.298, 6.416], [3.413, 6.627, 1.687], [0.704, 0.775, 7.331], [9.83, 7.742, 5.779], [2.935, 4.012, 3.677], [9.856, 2.797, 0.521], [9.823, 5.995, 8.164], [0.919, 2.468, 5.349], [9.53, 0.632, 9.3], [6.109, 0.044, 4.914], [1.406, 6.95, 4.996], [9.282, 6.434, 3.369], [7.807, 6.902, 10.093]]}}, "run_times": ["melt and quench on the learned potential PET-MAD-S 1.6 (with VASP's single points, to correct its pressure), 6 runs (100 atoms): 2,442 to 5,435 s each on 16 vCPUs (AMD EPYC, Intel Xeon).", "r²SCAN+rVV10 relaxation in VASP, 6 runs (100 atoms): 579 to 6,853 s each on 16 vCPUs (AMD EPYC, Intel Xeon).", "r²SCAN response to a field in VASP, 4 runs (100 atoms): 1,282 to 3,383 s each on 16 vCPUs (AMD EPYC, Intel Xeon).", "r²SCAN+rVV10 force constants in VASP, 4 runs (100 atoms): 1,182 to 1,715 s each on 16 vCPUs (AMD EPYC, Intel Xeon).", "r²SCAN+rVV10 elastic constants in VASP, 6 runs (100 atoms): 1,715 to 4,396 s each on 16 vCPUs (AMD EPYC).", "HSE06 levels in VASP, 4 runs (100 atoms): 382 to 957 s each on 16 vCPUs (AMD EPYC).", "r²SCAN optical spectrum in VASP, 4 runs (100 atoms): 1,150 to 6,360 s each on 16 vCPUs (AMD EPYC, Intel Xeon)."]}